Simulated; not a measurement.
{"formula": "In5As3S3", "space_group": "Pmm2", "property": "orbital make-up of the electronic states", "method": {"name": "r²SCAN+rVV10, with Löwdin's projections of the states", "program": "our DFT code", "known_error": "In our tests on 61 crystals, our DFT code and VASP agreed within 0.05 eV on a centre and 1 point on a share nine times in ten, but another choice of orbitals often changes a share by 10 to 60% of itself, and typically moves a centre by 0.1 eV, or by 0.3 for an early metal's d and 0.7 for a metal's p."}, "notes": ["Our DFT code projects the states on free atoms' orbitals, made orthogonal by Löwdin's method, and our own script averages over energy, so counts and shares are approximate.", "A shell's centre is the mean energy of the middle 80% of its filled states, over all its element's atoms, and its marks are the means around their 10% and 90% points. Its count includes its share of the bonds, so a formally empty shell has one too.", "Energies are from the valence-band top, and states are counted down to −17 eV. A shell may have gaps between its marks, so its centre is a mean and needn't be a level. Weight in a distant band can pull a mark far out, and the centre too.", "The shares of the highest filled and the lowest empty state are means over any states that are degenerate with them. Those within 0.3 eV can differ, since a flatter band nearby can outweigh that state.", "The rest of the states lies in shells that aren't named, such as most elements' outer s, or in no orbital, as between the atoms.", "These states are calculated without spin–orbit coupling, which would split In 5p."], "caution": "Some of these results are doubtful; see the notes after them.", "structure": {"cell": {"a": 4.167, "b": 12.451, "c": 5.933}, "sites": [["In", "1a", 0, 0, 0], ["In", "2g", 0, 0.3485, 0.0274], ["In", "2h", 0.5, 0.1768, 0.5052], ["As", "1c", 0.5, 0, 0.2634], ["As", "2g", 0, 0.1779, 0.7669], ["S", "1b", 0, 0.5, 0.7775], ["S", "2h", 0.5, 0.3461, 0.2776]], "relaxed_in": "r²SCAN+rVV10", "starting_structure": "a calculated one, made by putting other elements into a structure from the Materials Project or the Crystallography Open Database and relaxing it with the learned potential PET-OMat"}, "values": {"filled_shells": {"In 5s": {"electrons_per_atom": 1.0, "centre_eV": -6.11, "lower_mark_eV": -11.8, "upper_mark_eV": -3.4}, "In 5p": {"electrons_per_atom": 1.6, "centre_eV": null, "lower_mark_eV": null, "upper_mark_eV": -1.4}, "As 4s": {"electrons_per_atom": 1.5, "centre_eV": -10.65, "lower_mark_eV": -12.6, "upper_mark_eV": -7.1}, "As 4p": {"electrons_per_atom": 3.8, "centre_eV": -2.58, "lower_mark_eV": -5.6, "upper_mark_eV": -0.9}, "S 3p": {"electrons_per_atom": 4.6, "centre_eV": -2.55, "lower_mark_eV": -5.3, "upper_mark_eV": -0.8}}, "shares_within_0.3_eV_of_the_valence_band_top_percent": {"S 3p": 47, "As 4p": 44, "In 5p": 7, "the rest": 2}, "shares_within_0.3_eV_of_the_conduction_band_bottom_percent": {"In 5s": 46, "S 3p": 21, "As 4s": 13, "As 4p": 6, "In 5p": 5, "the rest": 9}, "shares_of_the_highest_filled_state_percent": {"As 4p": 86, "In 5p": 10, "S 3p": 2, "the rest": 2}, "shares_of_the_lowest_empty_state_percent": {"In 5s": 52, "S 3p": 20, "As 4s": 15, "In 5p": 2, "As 4p": 1, "the rest": 10}}, "ground_state": {"method": "r²SCAN+rVV10", "program": "our DFT code", "energy_above_hull_meV_per_atom": 55, "magnetic_order": "none"}, "notes_on_the_results": {"notes": ["Part of In 5p lies far down, among the s bands, which pull its lower mark down to −11.8 eV, and can pull its centre too, which comes out at −4.71 eV, so neither is given as a value.", "At the conduction-band bottom the band is so light that few k-points lie near it, so the shares within 0.3 eV of it may be off by 10 points.", "The remaining notes are on the crystal's structure and ground state.", "At its size, the gap in r²SCAN+rVV10 is typically 20 to 40% too narrow, by our tests, and can be under half the real one."]}, "run_times": {"this_property": ["Our DFT code, r²SCAN+rVV10 single point with density of states (11 atoms, 105 k-points, 650-point k-mesh for the density of states): 40 s on 16 vCPUs (AMD EPYC)."]}}